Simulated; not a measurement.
{"formula": "Y2MgRh5Si2", "space_group": "P4/mbm", "property": "relaxed structure and formation energy", "method": {"name": "r²SCAN", "program": "dft", "known_error": "On alloys and other crystals with few anions or none in our tests, it missed measured formation enthalpies by 0.05 eV per atom and volumes by 1.5% on average. Its competing phases and elements may have used any of our builds. Put on one zero, their energies agreed within 0.13 meV per atom in nine of ten, but about one magnetic run in fifty ended in another state."}, "notes": ["A learned potential took the relaxation's first steps, and DFT finished it. No distortion of lower symmetry was looked for, except any that an order of spins or orbitals brings, so the crystal may be unstable against one.", "The hull is built from a list of measured and predicted phases of these elements, in the same method. Most of those were relaxed by a learned potential and then loosely by DFT, which in a few left the potential's cell as it was.", "In our tests the cohesive energies of 22 transition metals missed by 0.4 eV per atom on average, and a compound carries its elements' errors in proportion.", "The states at the Fermi level are averaged over about 0.1 eV.", "A label such as Rh1 counts that element's sites, in the structure's order.", "The formation energy is relative to hcp Y (ferromagnetic in r²SCAN, unlike the real metal; the moments lower that metal by about 40 meV per Y atom), hcp Mg, fcc Rh and diamond Si.", "Our list of phases has no other structure of this formula, so none was compared."], "structure": {"cell": {"a": 9.835, "c": 3.406}, "sites": [["Y", "4g", 0.1747, 0.6747, 0], ["Mg", "2a", 0, 0, 0], ["Rh", "2c", 0, 0.5, 0.5], ["Rh", "8j", 0.0693, 0.2176, 0.5], ["Si", "4g", 0.376, 0.876, 0]], "relaxed_in": "r²SCAN", "before_relaxation": {"source": "a calculated one from the Alexandria database", "space_group": "P4/mbm", "cell": {"a": 9.909, "c": 3.419}, "sites": [["Y", "4g", 0.1743, 0.6743, 0], ["Mg", "2a", 0, 0, 0], ["Rh", "2c", 0, 0.5, 0.5], ["Rh", "8j", 0.0686, 0.2161, 0.5], ["Si", "4g", 0.3749, 0.8749, 0]]}}, "values": {"formation_energy_eV_per_atom": -0.976, "energy_above_hull_meV_per_atom": 2, "cohesive_energy_eV_per_atom": 5.63, "band_gap_eV": 0.0, "states_at_fermi_level_per_eV_per_atom": 0.23, "unenhanced_sommerfeld_coefficient_mJ_per_K2_per_mol_of_atoms": 0.53, "density_g_per_cm3": 7.79, "volume_Å3_per_atom": 16.47, "magnetic_order": "none", "dimensions_of_bonding": 3, "is_polar": false, "nearest_neighbours_Å": {"Rh–Si": 2.37, "Y–Si": 2.8, "Mg–Rh": 2.82}, "neighbours": {"Y": "3 Si (1 at 2.80 and 2 at 2.98 Å), 10 Rh (2 at 2.97, 4 at 3.07 and 4 at 3.13 Å) and 2 Y at 3.41 Å", "Mg": "8 Rh at 2.82 Å [cube]", "Rh1": "4 Si at 2.42 Å, 4 Rh at 2.86 Å and 4 Y at 2.97 Å", "Rh2": "2 Si at 2.37 Å (92° apart), 2 Mg at 2.82 Å, 2 Rh at 2.86 and 2.96 Å and 4 Y (2 at 3.07 and 2 at 3.13 Å)", "Si": "6 Rh (4 at 2.37 and 2 at 2.42 Å) and 3 Y (1 at 2.80 and 2 at 2.98 Å)"}, "shortest_distances_of_other_pairs_Å": {"Mg–Mg": 3.41, "Si–Si": 3.41, "Y–Mg": 3.63, "Mg–Si": 3.89}, "lowest_mixture_of_other_formulas": [{"formula": "YRh2Si", "space_group": "Cmcm", "share_of_atoms": 0.68, "formation_energy_eV_per_atom": -1.097, "structure_is_by_analogy": true}, {"formula": "Mg3Rh4Si", "space_group": "R-3m", "share_of_atoms": 0.24, "formation_energy_eV_per_atom": -0.703, "structure_is_by_analogy": true}, {"formula": "Y3MgRh4", "space_group": "R-3m", "share_of_atoms": 0.08, "formation_energy_eV_per_atom": -0.796, "structure_is_from": "Alexandria"}], "energy_above_that_mixture_meV_per_atom": 2}, "notes_on_the_results": {"notes": ["The relaxed crystal is itself among the listed phases, one from Alexandria.", "No lower state came from starting with parallel spins.", "Its electrons could fill whole bands, but these overlap the next by at least 1.88 eV."]}, "run_times": {"relaxation_and_ground_state": ["The learned potential PET-MAD, first guess at the structure, which DFT may not use (20 atoms): 13 s on 4 vCPUs (AMD EPYC).", "r²SCAN single point, 2 runs (20 atoms): 15 s (108 k-points, light settings) and 33 s (32 k-points, spin-polarised) on 4 vCPUs (Intel Xeon).", "r²SCAN single point, 3 runs (20 atoms): from 15 s (108 k-points, spin-polarised, light settings) to 24 s (288 k-points) on 16 vCPUs (Intel Xeon), summing to 54 s.", "r²SCAN relaxation, 2 runs (20 atoms, 5 steps): 11 s (112 k-points) and 31 s (288 k-points) on 16 vCPUs (Intel Xeon).", "r²SCAN single point with band energies (20 atoms, 144 k-points, bands at 84 k-points): 30 s on 16 vCPUs (Intel Xeon).", "Together these used 38 vCPU-minutes."]}}